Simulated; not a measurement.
{"formula": "CaSe", "space_group": "Fm-3m", "property": "spin–orbit splittings at the band edges", "method": {"name": "r²SCAN with spin–orbit coupling", "program": "dft", "known_error": "In our tests on 11 semiconductors with no atom heavier than tellurium, r²SCAN's split-off energies were typically 5% under the measured ones (in Carrier and Wei, arXiv:cond-mat/0403409), while its gaps are usually too narrow, and its spin splittings have had only one test against measurement (Sakano et al., arXiv:1205.3005)."}, "notes": ["The bands, and so the gap, were made self-consistent with spin–orbit coupling, with no atom moved.", "The crystal has an inversion, which with time reversal keeps every level twofold, so no band's spins are split.", "The remaining notes are on the crystal's structure and ground state.", "The gap in r²SCAN+rVV10 is typically 20 to 30% too narrow, by our tests."], "values": {"r²SCAN_gap_without_the_coupling_eV": 2.49, "r²SCAN_gap_with_the_coupling_eV": 2.35, "valence_top_at": "Γ", "conduction_bottom_at": "X", "valence_split_off_energy_eV": 0.4, "valence_spin_splitting_meV": 0, "valence_spin_splitting_coefficient_α_eV_Å": 0, "conduction_spin_splitting_meV": 0, "conduction_spin_splitting_coefficient_α_eV_Å": 0}, "measured": ["The measured band gap is 3.85 eV, an indirect gap, from Γ to X, at an unstated temperature, taken here to be of the form with space group Fm-3m (quoted by Pozhivatenko, Ukrainian Journal of Physics, 2020).", "A measured gap includes the effects of vibrations and of spin–orbit coupling, which usually narrow it, and an optical one is lower again by the exciton's binding. Where the gap is indirect, a value that isn't said to be direct or indirect may be the lowest direct gap.", "Measured: band gap 3.85 eV (NaCl type, single crystal, 2 K, indirect, X conduction band to Gamma valence band).", "Measured: band gap 3.85 eV (NaCl type, single crystal, 2 K, indirect, X conduction band to Γ valence band).", "Measured: band gap 3.85 eV (NaCl structure, 2 K, indirect, X-Gamma)."], "structure": {"cell": {"a": 5.909}, "sites": [["Ca", "4a", 0, 0, 0], ["Se", "4b", 0.5, 0.5, 0.5]], "relaxed_in": "r²SCAN+rVV10", "starting_structure": "a measured one from the Crystallography Open Database"}, "ground_state": {"method": "r²SCAN+rVV10", "program": "dft", "energy_above_hull_meV_per_atom": 0, "magnetic_order": "none"}, "notes_on_the_results": {"notes": ["Without the coupling, the valence edge at Γ is a threefold level. With it, the edge there is fourfold, counting spins, and a twofold level lies 402 meV lower, which is the split-off energy.", "Without the coupling, the conduction edge isn't a threefold level that lies clear of the other bands, so it gets no split-off energy."]}, "run_times": {"this_property": ["r²SCAN single point, 2 runs (2 atoms): 1 s (6×6×6 k-mesh) and 1 s (9×9×9 k-mesh) on 4 vCPUs (Intel Xeon 6975P-C).", "r²SCAN single point with band energies, 2 runs (2 atoms, 6×6×6 k-mesh): 1 s (bands at 46 k-points) and 1 s (bands at 6 k-points) on 4 vCPUs.", "r²SCAN+SOC single point with band energies (2 atoms, 6×6×6 k-mesh, with a search for the band edges): 9 s on 4 vCPUs (Intel Xeon).", "Together these used 52 vCPU-seconds."]}}